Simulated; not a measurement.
{"formula": "Sc5Pd2", "space_group": "Cccm", "property": "optical response and colour of a metal", "method": {"name": "r²SCAN", "program": "dft", "known_error": "In our tests on 21 metals, its reflectance near 633 nm missed the measured one by 4 percentage points in the median, but by 19 to 28 in copper, TiN and AuAl₂, and in an earlier test by 38 in VN."}, "notes": ["The spectrum is that of independent particles, without local fields or spin–orbit coupling. The free electrons' damping isn't calculated, but taken as 0.1 eV. The transitions between bands are smeared by 0.1 eV, and their lifetimes, which would smooth peaks and dips, are left out.", "A reflectance is a flat surface's at normal incidence, and the colour is that of its mirror reflection in daylight. They and ε are means over polarisations. The film is free-standing and has that mean ε, and the sunlight is AM1.5G. The sphere is far smaller than the wavelength, and a value for a range is a mean over photon energy.", "The lowest plasmon is taken as the first energy at which ε₁ rises through zero with an ε₂ under 2, or under 5 if that zero is sharp. The strongest peak of energy loss can lie far higher. Over 8 eV ε₁ often grazes zero, so the plasmon can be many eV wide, and another zero could have counted. Its energy hasn't been tested against measurement."], "structure": {"cell": {"a": 6.607, "b": 13.806, "c": 6.389}, "sites": [["Sc", "4a", 0, 0, 0.25], ["Sc", "8h", 0, 0.2265, 0.25], ["Sc", "8l", 0.1468, 0.41, 0], ["Pd", "8l", 0.2446, 0.6218, 0]], "relaxed_in": "r²SCAN", "starting_structure": "a calculated one from the Alexandria database"}, "values": {"unscreened_plasma_energy_of_free_electrons_eV": 2.2, "least_unscreened_plasma_energy_over_polarisations_eV": 1.89, "polarisation_of_plasmon_and_onset": "along a", "lowest_plasmon_eV": 11.88, "interband_onset_eV": null, "reflectance_percent": {"450 nm": 43, "550 nm": 51, "633 nm": 54, "650 nm": 55}, "permittivity_at_633_nm": {"ε1": -3.1, "ε2": 17}, "interband_ε2": {"0.5 eV": 42, "0.75 eV": 31, "1 eV": 29, "1.25 eV": 31, "1.5 eV": 32, "2 eV": 17, "3 eV": 8.8, "5 eV": 8.7}, "plasmonic_quality_−ε1/ε2_at_633_nm": 0.18, "colour_CIELAB": {"L*": 77, "a*": 0, "b*": 8, "C*": 8}, "sunlight_absorbed_by_an_opaque_piece_percent": 46, "daylight_through_a_10_nm_film_percent": 31, "width_of_hyperbolic_range_eV": 0.0, "absorption_of_a_small_sphere_in_water_um2_per_um3": {"400 to 700 nm": 21, "700 to 1350 nm": 4.8}, "mean_interband_ε2_from_800_to_2500_nm": 32}, "ground_state": {"method": "r²SCAN", "program": "dft", "energy_above_hull_meV_per_atom": 40, "magnetic_order": "none"}, "notes_on_the_results": {"notes": ["The free electrons' plasma energy is 2.20 eV (2.4 along a, 2.3 along b and 1.9 along c). The plasmon is given for light polarised along a, where the crystal conducts best. That polarisation's ε₁ first rises through zero at 0.36 eV, but with an ε₂ of 58 that is too damped to count as a plasmon. The lowest zero that is sharp, or has little loss, is the plasmon at 11.88 eV.", "For light polarised along a, the ε₂ of the transitions between bands is already over 1 at 0.3 eV, the lowest energy that is looked at, so no onset is given. A clear window, in which it stays under 1 just above the plasmon, is looked for only where the plasmon lies under 5 eV.", "At 633 nm, by axis, ε is −3.5 + 23i along a, −5.9 + 16i along b and 0.19 + 13i along c. Depending on the polarisation, it reflects 59% along a, 58% along b and 46% along c, a contrast of 13 points.", "The absorption of a small sphere of it in water has no strong, clear peak between 0.5 and 5 eV, but rises to 59 μm² per μm³ by 5 eV. The sphere's plasmon needs ε₁ near −3.5 and a small ε₂.", "From 1.90 eV to 3.25 eV, ε₁ is negative for one polarisation and positive for another, and that is the widest of several such stretches. But to count as hyperbolic it has to be larger in size than ε₂ in both, and no such range is 0.05 eV wide. Within that stretch it comes nearest at 2.80 eV, where ε is −1.4 + 10i along a, −1.7 + 9.7i along b and 1.5 + 8.8i along c."]}, "run_times": {"this_property": ["r²SCAN single point with independent-particle optics (14 atoms, 200 k-points, 100-point k-mesh for the optics, 245 bands, k·p interpolation between the k-points): 3.1 min on 4 vCPUs (AMD EPYC)."]}}